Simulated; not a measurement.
{"formula": "NH4(C2HO4)(C2H2O4)·2H2O", "space_group": "P-1", "property": "electric field gradients and quadrupole couplings", "method": {"name": "r²SCAN+rVV10", "program": "dft", "known_error": "In our tests on 74 crystals, 83 quadrupole couplings of various elements lay typically 10% from the measured ones, and within 25% four times in five, though small ones can be far off."}, "notes": ["The gradients are for atoms at rest. Vzz is the tensor's principal value of largest size. A coupling is the size of eQVzz/h, for the isotope's tabulated quadrupole moment Q (Stone, IAEA, INDC(NDS)-0833, 2021). A site's number counts its element's sites in the structure's order.", "Our tests had no ²H, and no ¹⁴N in a molecule. Where water or a CH₃, NH₃ or NH₄ group turns, a measured coupling is an average, and can be far smaller.", "The remaining notes are on the crystal's structure and ground state.", "In a crystal of molecules, the gap in r²SCAN+rVV10 was typically 35 to 45% narrower than by G₀W₀ in our tests."], "values": {"sites": {"C1": {"Vzz_1e21_V_per_m2": 3.6, "asymmetry": 0.49}, "C2": {"Vzz_1e21_V_per_m2": 3.7, "asymmetry": 0.48}, "C3": {"Vzz_1e21_V_per_m2": 3.58, "asymmetry": 0.19}, "C4": {"Vzz_1e21_V_per_m2": 3.82, "asymmetry": 0.6}, "H1": {"Vzz_1e21_V_per_m2": 0.72, "asymmetry": 0.17, "isotope": "2H", "quadrupole_coupling_size_MHz": 0.05, "highest_NQR_line_MHz": 0.04}, "H2": {"Vzz_1e21_V_per_m2": 0.99, "asymmetry": 0.23, "isotope": "2H", "quadrupole_coupling_size_MHz": 0.069, "highest_NQR_line_MHz": 0.056}, "H3": {"Vzz_1e21_V_per_m2": 3.18, "asymmetry": 0.11, "isotope": "2H", "quadrupole_coupling_size_MHz": 0.219, "highest_NQR_line_MHz": 0.171}, "H4": {"Vzz_1e21_V_per_m2": 3.05, "asymmetry": 0.01, "isotope": "2H", "quadrupole_coupling_size_MHz": 0.211, "highest_NQR_line_MHz": 0.159}, "H5": {"Vzz_1e21_V_per_m2": 3.23, "asymmetry": 0.12, "isotope": "2H", "quadrupole_coupling_size_MHz": 0.223, "highest_NQR_line_MHz": 0.174}, "H6": {"Vzz_1e21_V_per_m2": 2.95, "asymmetry": 0.01, "isotope": "2H", "quadrupole_coupling_size_MHz": 0.204, "highest_NQR_line_MHz": 0.153}, "H7": {"Vzz_1e21_V_per_m2": 2.75, "asymmetry": 0.01, "isotope": "2H", "quadrupole_coupling_size_MHz": 0.19, "highest_NQR_line_MHz": 0.143}, "H8": {"Vzz_1e21_V_per_m2": 3.48, "asymmetry": 0.11, "isotope": "2H", "quadrupole_coupling_size_MHz": 0.241, "highest_NQR_line_MHz": 0.187}, "H9": {"Vzz_1e21_V_per_m2": 1.29, "asymmetry": 0.13, "isotope": "2H", "quadrupole_coupling_size_MHz": 0.089, "highest_NQR_line_MHz": 0.07}, "H10": {"Vzz_1e21_V_per_m2": 3.67, "asymmetry": 0.11, "isotope": "2H", "quadrupole_coupling_size_MHz": 0.254, "highest_NQR_line_MHz": 0.197}, "H11": {"Vzz_1e21_V_per_m2": 2.84, "asymmetry": 0.01, "isotope": "2H", "quadrupole_coupling_size_MHz": 0.196, "highest_NQR_line_MHz": 0.147}, "O1": {"Vzz_1e21_V_per_m2": 11.1, "asymmetry": 0.4, "isotope": "17O", "quadrupole_coupling_size_MHz": 6.85, "highest_NQR_line_MHz": 1.99}, "O2": {"Vzz_1e21_V_per_m2": 11.1, "asymmetry": 0.34, "isotope": "17O", "quadrupole_coupling_size_MHz": 6.89, "highest_NQR_line_MHz": 2.02}, "O3": {"Vzz_1e21_V_per_m2": -13.8, "asymmetry": 0.2, "isotope": "17O", "quadrupole_coupling_size_MHz": 8.53, "highest_NQR_line_MHz": 2.54}, "O4": {"Vzz_1e21_V_per_m2": -11.2, "asymmetry": 0.69, "isotope": "17O", "quadrupole_coupling_size_MHz": 6.9, "highest_NQR_line_MHz": 1.92}, "O5": {"Vzz_1e21_V_per_m2": -13.6, "asymmetry": 0.22, "isotope": "17O", "quadrupole_coupling_size_MHz": 8.44, "highest_NQR_line_MHz": 2.51}, "O6": {"Vzz_1e21_V_per_m2": -13.0, "asymmetry": 0.47, "isotope": "17O", "quadrupole_coupling_size_MHz": 8.07, "highest_NQR_line_MHz": 2.33}, "O7": {"Vzz_1e21_V_per_m2": -13.2, "asymmetry": 0.27, "isotope": "17O", "quadrupole_coupling_size_MHz": 8.18, "highest_NQR_line_MHz": 2.42}, "O8": {"Vzz_1e21_V_per_m2": -12.1, "asymmetry": 0.76, "isotope": "17O", "quadrupole_coupling_size_MHz": 7.47, "highest_NQR_line_MHz": 2.06}, "O9": {"Vzz_1e21_V_per_m2": 11.5, "asymmetry": 0.31, "isotope": "17O", "quadrupole_coupling_size_MHz": 7.1, "highest_NQR_line_MHz": 2.09}, "O10": {"Vzz_1e21_V_per_m2": -13.6, "asymmetry": 0.68, "isotope": "17O", "quadrupole_coupling_size_MHz": 8.43, "highest_NQR_line_MHz": 2.35}, "N": {"Vzz_1e21_V_per_m2": 0.37, "asymmetry": 0.68, "Vzz_axis": "at 15° to the line to its nearest atom, an H", "isotope": "14N", "quadrupole_coupling_size_MHz": 0.181, "highest_NQR_line_MHz": 0.166}}}, "structure": {"cell": {"a": 6.034, "b": 7.142, "c": 10.324, "alpha": 95.76, "beta": 99.48, "gamma": 94.74}, "sites": [["C", "2i", 0.0042, 0.0484, 0.4368], ["C", "2i", 0.0832, 0.5097, 0.5659], ["C", "2i", 0.2273, 0.9297, 0.9579], ["C", "2i", 0.2514, 0.8211, 0.0813], ["H", "2i", 0.1315, 0.4251, 0.7464], ["H", "2i", 0.1656, 0.93, 0.7403], ["H", "2i", 0.2366, 0.5129, 0.9267], ["H", "2i", 0.2339, 0.2925, 0.2816], ["H", "2i", 0.2651, 0.2974, 0.8886], ["H", "2i", 0.2932, 0.4693, 0.1913], ["H", "2i", 0.3314, 0.2445, 0.1417], ["H", "2i", 0.3542, 0.6981, 0.4381], ["H", "2i", 0.3585, 0.8506, 0.2725], ["H", "2i", 0.4087, 0.2017, 0.5707], ["H", "2i", 0.5002, 0.3671, 0.2768], ["O", "2i", 0.0074, 0.4204, 0.654], ["O", "2i", 0.1667, 0.0063, 0.6552], ["O", "2i", 0.1623, 0.1655, 0.4314], ["O", "2i", 0.1749, 0.8278, 0.8487], ["O", "2i", 0.2124, 0.6484, 0.0701], ["O", "2i", 0.2622, 0.1059, 0.9769], ["O", "2i", 0.2664, 0.6044, 0.5784], ["O", "2i", 0.2757, 0.4229, 0.8571], ["O", "2i", 0.3155, 0.9292, 0.1918], ["O", "2i", 0.4456, 0.7475, 0.3768], ["N", "2i", 0.3394, 0.3439, 0.2225]], "relaxed_in": "r²SCAN+rVV10", "starting_structure": "a measured one from the Crystallography Open Database"}, "ground_state": {"method": "r²SCAN+rVV10", "program": "dft", "energy_above_hull_meV_per_atom": 48, "magnetic_order": "none"}, "notes_on_the_results": {"notes": ["By Löwdin's projections, N's p orbital along the axis of Vzz holds 1.40 electrons, and the two across it 1.42 each on average. These counts move charge from anions to cations, so they compare only between sites with like neighbours, and to about 0.03 electron. In our tests an imbalance of under 0.2 electron followed the gradient poorly.", "The remaining notes are on the crystal's structure and ground state.", "Its volume ends 7% smaller than in the measured structure from which it began. The calculation leaves out thermal and zero-point expansion."]}, "run_times": {"this_property": ["r²SCAN+rVV10 single point with electric field gradients (52 atoms, 96 k-points): 16 s on 16 vCPUs (AMD EPYC).", "r²SCAN+rVV10 single point (52 atoms, 96 k-points): 35 s on 16 vCPUs (AMD EPYC).", "Together these used 14 vCPU-minutes."]}}